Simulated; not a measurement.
{"formula": "KSb2O4H2Te2", "space_group": "R-3", "property": "effective masses", "method": {"name": "r²SCAN without spin–orbit coupling or phonons, as the bare bands' conductivity masses, averaged over each edge's carriers at 300 K", "program": "The DFT code and BoltzTraP2 26.3.1", "known_error": "In our tests against HSE06 with spin–orbit coupling, r²SCAN's mean masses were 8% off for the electrons of 12 semiconductors and 13% off for the holes of nine, which were mostly too light."}, "notes": ["A carrier's mass is the harmonic mean over directions.", "The distance to the next band is the least at one k-point, among the states within 0.1 eV of the edge.", "A density-of-states mass gives the effective density of states at 300 K, and can lie under the conductivity mass where a band isn't parabolic.", "Spin–orbit coupling on its heavy atoms can change the masses markedly.", "Coordinates of k are in the reciprocal axes of the conventional cell.", "The remaining notes are on the crystal's structure and ground state.", "With spin–orbit coupling a gap in r²SCAN is usually too narrow, so it needn't be nearer the real one than the gap without."], "caution": "The crystal's structure or ground state is in some doubt; see the notes after the results.", "values": {"electron_mass_mₑ": 0.67, "electron_masses_by_direction_mₑ": {"in the ab plane": 0.64, "along c": 0.76}, "electron_density_of_states_mass_mₑ": 0.56, "effective_density_of_conduction_states_at_300_K_per_cm3": 1.1e+19, "conduction_bottom_at": "zone-boundary point k = (0, 1, 0.5)", "distance_to_the_next_conduction_band_eV": 0.31, "hole_mass_mₑ": 0.81, "hole_masses_by_direction_mₑ": {"in the ab plane": 1.3, "along c": 0.46}, "hole_density_of_states_mass_mₑ": 1.9, "effective_density_of_valence_states_at_300_K_per_cm3": 6.7e+19, "valence_top_at": "zone-boundary point k = (0, 1, 0.5)", "distance_to_the_next_valence_band_eV": 0.0}, "structure": {"cell": {"a": 27.631, "c": 5.741}, "sites": [["K", "18f", 0.0369, 0.1424, 0.2225], ["Sb", "18f", 0.0172, 0.8025, 0.2598], ["Sb", "18f", 0.0952, 0.5604, 0.4248], ["O", "18f", 0.0288, 0.0818, 0.6661], ["O", "18f", 0.0493, 0.1846, 0.7575], ["O", "18f", 0.052, 0.8603, 0.0099], ["O", "18f", 0.0517, 0.86, 0.5104], ["H", "18f", 0.0046, 0.9364, 0.432], ["H", "18f", 0.0356, 0.12, 0.6976], ["Te", "18f", 0.0129, 0.6294, 0.3859], ["Te", "18f", 0.0202, 0.4627, 0.013]], "relaxed_in": "r²SCAN", "starting_structure": "a calculated one from the Materials Project"}, "ground_state": {"method": "r²SCAN", "program": "dft", "energy_above_hull_meV_per_atom": 0, "magnetic_order": "none"}, "notes_on_the_results": {"notes": ["Two bands meet at the valence top, to within 5 meV.", "The remaining notes are on the crystal's structure and ground state.", "The ground state's band edges weren't searched for again with spin–orbit coupling, so its gap with that may be too wide.", "At its size, the gap in r²SCAN is typically 20 to 40% too narrow, by our tests, and can be under half the real one."]}, "run_times": {"this_property": ["r²SCAN single point with band energies, 6 runs (66 atoms, 28 k-points): from 48 s (bands at 16 k-points) to 11 min (bands at 320 k-points) on 16 vCPUs (Intel Xeon), summing to 30 min.", "BoltzTraP2, band interpolation and Boltzmann transport (66 atoms, 6 bands, 371 irreducible k-points): 6 s on 4 vCPUs (AMD EPYC).", "Together these used 8.0 vCPU-hours."]}}